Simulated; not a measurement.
{"formula": "Ca2Rh2Ga3", "space_group": "C2/m", "property": "electric field gradients and quadrupole couplings", "method": {"name": "r²SCAN", "program": "dft", "known_error": "In our tests on 74 crystals, 83 quadrupole couplings of various elements lay typically 10% from the measured ones, and within 25% four times in five, though small ones can be far off."}, "notes": ["The gradients are for atoms at rest. Vzz is the tensor's principal value of largest size. A coupling is the size of eQVzz/h, for the isotope's tabulated quadrupole moment Q (Stone, IAEA, INDC(NDS)-0833, 2021). A site's number counts its element's sites in the structure's order."], "caution": "Some of these results are doubtful; see the notes after them.", "values": {"sites": {"Ca": {"Vzz_1e21_V_per_m2": -3.48, "asymmetry": 0.2, "isotope": "43Ca", "quadrupole_coupling_size_MHz": 3.43, "highest_NQR_line_MHz": 0.733}, "Rh": {"Vzz_1e21_V_per_m2": -11.1, "asymmetry": 0.38}, "Ga1": {"Vzz_1e21_V_per_m2": 12.9, "asymmetry": 0.7, "Vzz_axis": "at 81° to its shortest bond (to Rh)", "isotope": "69Ga", "quadrupole_coupling_size_MHz": 53.5, "highest_NQR_line_MHz": 28.8}, "Ga2": {"Vzz_1e21_V_per_m2": 6.91, "asymmetry": 0.96, "Vzz_axis": "at 74° to its shortest bond (to Rh)", "isotope": "69Ga", "quadrupole_coupling_size_MHz": 28.6, "highest_NQR_line_MHz": 16.3}}}, "structure": {"cell": {"a": 10.449, "b": 3.945, "c": 7.321, "beta": 115.77}, "sites": [["Ca", "4i", 0.359, 0, 0.2327], ["Rh", "4i", 0.3732, 0, 0.7938], ["Ga", "2a", 0, 0, 0], ["Ga", "4i", 0.149, 0, 0.4455]], "relaxed_in": "r²SCAN", "starting_structure": "a calculated one from the Open Quantum Materials Database"}, "ground_state": {"method": "r²SCAN", "program": "dft", "energy_above_hull_meV_per_atom": 16, "magnetic_order": "none"}, "notes_on_the_results": {"notes": ["By Löwdin's projections, Ga1's p orbital along the axis of Vzz holds 0.66 electrons, and the two across it 0.81 each on average; Ga2's p orbital along the axis of Vzz holds 0.73 electrons, and the two across it 0.76 each on average. These counts move charge from anions to cations, so they compare only between sites with like neighbours, and to about 0.03 electron. In our tests an imbalance of under 0.2 electron followed the gradient poorly.", "At Ca and Rh, a coarser mesh of k-points may change the gradient by up to a quarter, or by 0.04 × 10²¹ V/m² where it is small.", "Where the asymmetry is near 1, Vzz's sign and axis say little."]}, "run_times": {"this_property": ["r²SCAN single point with electric field gradients, 2 runs (7 atoms): 18 s (1,470 k-points) and 32 s (2,916 k-points) on 16 vCPUs (AMD EPYC).", "r²SCAN single point (7 atoms, 735 k-points): 9 s on 16 vCPUs (AMD EPYC).", "Together these used 16 vCPU-minutes."]}}